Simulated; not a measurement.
{"material": "amorphous In₈₃Si₁₀W₇ oxide", "nominal_atomic_percent": {"In": 31.26, "O": 62.34, "Si": 3.77, "W": 2.64}, "how_its_cells_were_made": "The learned potential PET-MAD-S 1.6 cooled 6 melts of about 101 atoms (starting temperature 3200 to 3700 K) at 70 to 81 K/ps, with its pressure corrected to DFT's, to 45% of their starting temperature, and then to 300 K in a few ps. VASP, in r²SCAN+rVV10 without spin, then relaxed each glass's atoms and volume at 0 K. Springs kept the hot anions from pairing. So fast a quench leaves more disorder than a real glass has, and the composition may really crystallise or unmix.", "cell": "Number 6 of 6. One cell's values scatter about the glass's.", "atoms_in_the_cell": {"In": 32, "O": 65, "Si": 4, "W": 3}, "structure": {"method": "A learned potential's quench, last relaxed in r²SCAN+rVV10 by our DFT code.", "cubic_cell_side_angstrom": 11.162, "positions_angstrom": {"In": [[5.81, 3.59, 3.87], [3.13, 6.74, 7.28], [8.75, 5.45, 4.05], [0.0, 5.93, 9.3], [0.34, 6.29, 5.8], [0.86, 3.51, 1.06], [2.4, 1.89, 6.88], [5.92, 6.87, 2.13], [10.72, 8.82, 3.84], [5.91, 6.44, 5.59], [8.26, 1.61, 3.54], [4.61, 0.84, 4.36], [4.5, 9.71, 6.7], [2.41, 9.49, 9.5], [9.33, 7.3, 1.3], [0.38, 1.15, 9.32], [2.7, 6.5, 10.93], [5.85, 7.64, 9.82], [8.3, 4.81, 10.32], [5.22, 10.79, 9.62], [4.18, 9.9, 1.44], [8.6, 3.95, 7.01], [9.89, 0.45, 6.11], [3.13, 1.94, 10.12], [7.81, 9.97, 0.89], [1.38, 9.98, 6.14], [5.07, 4.61, 8.76], [3.09, 7.42, 4.03], [6.21, 1.78, 0.95], [8.09, 0.84, 8.86], [0.16, 9.38, 0.31], [2.42, 3.94, 3.82]], "O": [[3.31, 0.18, 8.92], [6.16, 0.78, 8.0], [0.25, 4.08, 3.29], [4.46, 5.94, 0.76], [1.28, 5.01, 10.78], [8.4, 1.07, 1.48], [1.69, 2.6, 8.67], [1.57, 2.0, 2.72], [1.28, 5.89, 7.61], [2.08, 10.15, 1.04], [4.69, 5.38, 6.89], [5.67, 10.25, 4.99], [0.53, 10.32, 9.65], [10.28, 7.44, 7.47], [3.96, 2.82, 4.43], [8.22, 11.06, 4.74], [5.58, 9.16, 8.33], [3.26, 0.12, 5.94], [9.66, 1.26, 10.22], [9.08, 10.32, 8.0], [10.12, 6.89, 4.42], [7.05, 0.05, 10.55], [4.56, 0.79, 0.21], [6.36, 10.12, 2.49], [10.2, 4.35, 5.57], [9.32, 8.98, 0.03], [3.4, 0.02, 2.87], [6.07, 2.08, 5.68], [7.71, 2.82, 10.9], [7.71, 5.52, 5.91], [2.24, 5.73, 4.84], [4.19, 3.7, 10.54], [1.39, 8.21, 4.97], [7.94, 6.08, 2.2], [6.63, 7.82, 4.02], [9.6, 4.57, 8.7], [4.22, 9.08, 10.66], [4.1, 8.05, 2.42], [7.85, 7.89, 8.57], [1.28, 2.94, 5.42], [3.97, 6.55, 9.24], [4.29, 2.64, 7.75], [7.86, 8.7, 5.9], [5.18, 5.6, 3.76], [9.76, 6.11, 10.86], [5.56, 3.7, 1.63], [9.01, 1.89, 7.31], [6.18, 1.55, 3.04], [1.29, 7.81, 10.28], [6.65, 8.13, 0.57], [2.61, 8.87, 7.51], [1.41, 1.71, 0.09], [8.7, 9.19, 2.97], [10.4, 9.6, 5.83], [0.02, 8.04, 1.97], [4.3, 7.82, 5.74], [0.64, 0.56, 7.08], [10.16, 1.88, 4.49], [9.99, 3.25, 0.91], [6.51, 5.64, 9.84], [7.88, 3.6, 3.81], [2.88, 4.13, 1.72], [6.73, 3.37, 7.98], [10.99, 0.01, 1.62], [0.94, 10.65, 3.95]], "Si": [[4.28, 4.33, 0.91], [5.8, 2.21, 7.26], [9.08, 2.08, 0.34], [11.04, 3.24, 4.66]], "W": [[7.19, 9.56, 4.09], [8.9, 8.61, 7.38], [1.44, 0.26, 2.38]]}}, "density": {"method": "The volume that VASP's r²SCAN+rVV10 gave after the learned potential's quench.", "known_error": "It was 4% from the measured density (root mean square) in 45 oxide glasses and dense films.", "g_per_cm3": 6.42}, "thermal_conductivity": {"method": "Calculated by the harmonic theory of Allen and Feldman, in r²SCAN+rVV10 without spin, by our plane-wave PAW DFT code. That relaxed the cell's atoms again at its volume, to 0.003 eV/Å, and found its force constants by perturbation theory, at 500 eV and Γ. They were interpolated to 4×4×4 wavevectors, with the long-ranged forces of the Born charges. A mode's diffusivity sums its couplings to the others by the heat flux, and we gave that sum's delta function a Gaussian's standard deviation of 0.98 meV, which is four spacings of the lower half of the modes. The modes have Bose–Einstein statistics, and the structure is frozen at every temperature. Anharmonicity, the long free paths of sound waves, any electrons' heat and a film's interfaces are left out.", "known_error": "It usually reads low, and it failed its check on films. For about 55 bulk oxide glasses at room temperature, it gave a median 0.8 of the measured value, and 0.65 to 1.1 for eight in ten. About a quarter of those were measured as diffusivities, which we multiplied by our own heat capacities. For 19 oxide and nitride films the median was 0.8 too, but that range was 0.5 to 1.6, and it predicted the changes between one laboratory's films no better than assuming none. In–Zn and In–Ga–Zn oxides read 0.45 to 0.75, and no oxide of Hf or Zr could be checked. Other temperatures are nearly unchecked, and the cold values can be much lower still, as Si₃N₄'s was at 100 K.", "at_300_k_w_per_m_k": 0.646, "along_x_y_and_z_at_300_k_w_per_m_k": [0.678, 0.647, 0.613], "by_temperature_w_per_m_k": {"100 K": 0.388, "150 K": 0.494, "200 K": 0.564, "250 K": 0.613, "300 K": 0.646, "400 K": 0.687, "500 K": 0.71, "600 K": 0.723}}, "dielectric_response": {"method": "Perturbation theory in r²SCAN+rVV10 by our DFT code, on a shifted 2×2×2 mesh, with the ions' part from the harmonic modes at Γ. One soft mode can dominate that part in a cell.", "known_error": "These weren't themselves checked against measurements. In 356 oxide cells both constants were a median 2% above those of a method in VASP, whose static constant erred by about 25% against measured oxides. That one was 1.6 to 1.8 times too high for five of nine films with much La or Zr, and only 0.4 to 0.6 of the four highest measured constants, those of Nb₂O₅, SrTa₂O₆, LaLuO₃ and a bismuth borate.", "electronic_dielectric_constant": 4.13, "static_dielectric_constant": 13.8, "mean_born_charges_e": {"In": 3.29, "O": -2.09, "Si": 3.26, "W": 5.92}}, "run_times": ["r²SCAN+rVV10 relaxation, perturbation theory with a field and Allen–Feldman sums in our DFT code (104 atoms): 983 s on 16 vCPUs (AMD EPYC)."]}